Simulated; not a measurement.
{"formula": "LaV2O6(IO3)", "space_group": "Pbcm", "property": "point defect", "of": {"defect": "interstitial O"}, "method": {"name": "HSE06 supercell at one k-point, with the atoms held where r²SCAN left them after a search in PBEsol, and corrected for its size", "program": "VASP 6.6.1, with our DFT code for the band gap and the permittivities, and pydefect 0.10.1 for the correction"}, "notes": ["Charges from +4 to −2 were calculated, in a supercell of 104 atoms whose images lie 10.2 Å apart. There, at one mean-value k-point, away from Γ, VASP relaxed 25 defect structures with PBEsol, and then, with r²SCAN, the best at each charge that the defect held. A relaxation stops, often at its first step in the second functional, once it is predicted to gain under 4 meV more in the first or 8 meV in the second, and that gain is counted. One that runs out of steps may have up to 50 meV left. The size correction (after Kumagai and Oba) uses a static permittivity of 12 to 22 by axis.", "VASP then ran HSE06 on seven of the defect's structures and on the perfect cell, with the atoms held. Those are the states that were stable in r²SCAN or might become so, and the hybrid hasn't tested any other charge. The valence-band top is the perfect cell's highest level, moved by r²SCAN's step from its k-point to the true top, and the gap of 4.0 eV is HSE06's by our DFT code. These values leave out spin–orbit coupling, which hardly changes the ground state's gap.", "Each charge's spin was chosen at a k-point that splits degenerate levels, and in PBEsol unless another came close there, so a higher one may be the true one. Only its likeliest places were calculated, so a lower one may have been missed. Only the nearest neighbours are listed, so longer bonds may be left out.", "In such a compound of V, HSE06's gap may be too wide as well as too narrow, and the levels' depths err with it.", "The remaining notes are on the crystal's structure and ground state.", "In our tests on thirteen oxides of pentavalent V, the gap in r²SCAN was from 13% narrower than the measured one to 30% wider, and more often wider."], "caution": "Some of these results are doubtful; see the notes after them.", "structure": {"cell": {"a": 7.105, "b": 14.63, "c": 7.285}, "sites": [["La", "4d", 0.1521, 0.0485, 0.25], ["V", "4c", 0.4726, 0.25, 0], ["V", "4d", 0.1789, 0.7711, 0.25], ["I", "4d", 0.2961, 0.4421, 0.25], ["O", "4c", 0.7442, 0.25, 0], ["O", "4d", 0.0095, 0.6951, 0.25], ["O", "4d", 0.0833, 0.8735, 0.25], ["O", "4d", 0.4619, 0.7768, 0.25], ["O", "4d", 0.4773, 0.9953, 0.25], ["O", "8e", 0.1761, 0.5082, 0.0718], ["O", "8e", 0.3404, 0.1591, 0.0416]], "relaxed_in": "r²SCAN", "starting_structure": "a measured one from the Crystallography Open Database"}, "values": {"host_band_gap_eV": 3.95, "stable_charges": [4, 2, 0, -2], "further_charges_may_be_stable": true, "transition_levels": [{"charges": "+4/+2", "above_valence_band_eV": 0.98, "below_conduction_band_eV": 2.97}, {"charges": "+2/0", "above_valence_band_eV": 1.16, "below_conduction_band_eV": 2.8}, {"charges": "0/-2", "above_valence_band_eV": 2.95, "below_conduction_band_eV": 1.01}]}, "ground_state": {"method": "r²SCAN", "program": "our DFT code", "energy_above_hull_meV_per_atom": 0, "magnetic_order": "none"}, "notes_on_the_results": {"notes": ["As the Fermi level rises through the gap, the defect's charge goes from +4 to +2, then 0, then −2. (+4/+2) lies 0.98 eV above the valence-band top and 2.97 eV below the conduction-band bottom. It takes more than one electron at once (negative U), and there the charge +3 lies 0.16 eV higher. (+2/0) lies 1.16 eV above the valence-band top and 2.80 eV below the conduction-band bottom. It takes more than one electron at once, but there the charge +1 lies 0.05 eV higher, so near that a negative U isn't shown. (0/−2) lies 2.95 eV above the valence-band top and 1.01 eV below the conduction-band bottom. It takes more than one electron at once (negative U), and there the charge −1 lies 0.49 eV higher.", "Counting from the valence-band top, the study from r²SCAN's energies, in the same gap, has (+4/+2) at 1.02 eV; (+2/0) at 1.07 eV; (0/−2) at 2.76 eV.", "At a charge of −2, it has 1 V at 1.67 Å, and one O atom has moved 0.8 Å away from it. At a charge of 0, it has 1 O at 1.48 Å. At a charge of +2, it has 2 O at 1.39 to 1.51 Å, and one O atom has moved 0.8 Å towards it. At a charge of +4, with two unpaired electrons and 90% of the atoms' spin on two O, it has 1 O at 1.25 Å, and one I atom has moved 0.9 Å away from it.", "At a charge of +4, HSE06 leaves a force of 1.9 eV/Å, net of any in the perfect cell, on an atom, so that state might gain up to some tenths of an eV by relaxing.", "Not every starting structure settled in the search for a distortion that traps a hole at a charge of −2, so a lower state at a charge of −1 may have been missed."], "on_the_method": {"known_error": "This sort of defect wasn't checked systematically, but donors' levels deeper than 0.1 eV were 0.3 eV from measured ones on average, and anion vacancies' 0.5 eV."}}, "run_times": {"this_property": ["Our DFT code, r²SCAN single point (52 atoms, 18 k-points): 28 s on 4 vCPUs (AMD EPYC).", "Our DFT code, HSE06 single point with band energies (52 atoms, 18 k-points, bands at 1 k-point): 7.7 min on 32 vCPUs (AMD EPYC).", "Our DFT code, r²SCAN single point with band energies (52 atoms, 24 k-points, bands at 4 k-points): 16 s on 16 vCPUs (AMD EPYC).", "Our DFT code, r²SCAN DFPT Γ-point phonons, permittivity and Born charges with their ground state (52 atoms, 24 k-points, further k-points of its own for the field's response): 6.4 min on 16 vCPUs (AMD EPYC).", "pydefect, finite-size charge corrections, 41 runs: 2 to 7 s each on 4 vCPUs, summing to 2.0 min.", "Its runs, timed or not, include those on the perfect crystal, and the semilocal search for the defect's structures."]}}